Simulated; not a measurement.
{"series": "Guests in place of Ru at the coincidence interface of RuAl(110) with Ti-terminated TiN(111)", "what_changes": "the guest", "about": "These values are gathered from the members' own records, and the series may have further members that aren't given here. A pair of members is compared in the methods that have both. The methods disagree on it if two put it in opposite orders, each by more than any stated margin, and it's otherwise too close to tell if one is within that margin. Signs are counted likewise. A percentage is null where the mean size is within the margin. Agreement between methods doesn't show that they're right.", "quantities": [{"quantity": "segregation energy, in eV: the guest's lowest form at the interface less its lowest in the bulk, so negative where it's bound", "methods_and_checks": [{"for": ["Mg in place of Ru", "S in place of Ru", "Cl in place of Ru", "Ti in place of Ru", "Ni in place of Ru", "Cu in place of Ru", "Ta in place of Ru", "W in place of Ru"], "about": "r²SCAN relaxations, from a learned potential's search, with the other methods as single points on those structures, scaled to their own lattices. They're at 0 K, with one guest in a small periodic cell. A guest is kept to its named sort of site, in the bulk too, though it may prefer another. In our tests on 6 cases at interfaces, twice the area moved the lowest segregation energy by 0.04 eV on average (8% of the mean size, and at most 0.11 eV), and the change in the work of separation by 0.07 eV on average (8% of the mean size, and at most 0.18 eV). Harder searches on other potentials found a form over 0.05 eV lower, in the bulk or at the interface, in none of 20 random cases, and on the faces in 4 of 20. None of those tests had a compound wire or SiO2. Too few measurements could be compared to pass or fail our segregation energies at interfaces. Against the only one, a loosely measured enthalpy at Al's interface with Al₂O₃, r²SCAN bound the guest too weakly, by 57% of the measured size."}, {"for": ["Al in place of Ru", "Si in place of Ru", "P in place of Ru"], "about": "r²SCAN relaxations, from a learned potential's search, with the other methods as single points on those structures, scaled to their own lattices. They're at 0 K, with one guest in a small periodic cell. A guest is kept to its named sort of site, in the bulk too, though it may prefer another. In our tests on 6 cases at interfaces, twice the area moved the lowest segregation energy by 0.04 eV on average (8% of the mean size, and at most 0.11 eV), and the change in the work of separation by 0.07 eV on average (8% of the mean size, and at most 0.18 eV). Harder searches on other potentials found a form over 0.05 eV lower, in the bulk or at the interface, in none of 20 random cases, and on the faces in 4 of 20. None of those tests had a compound wire or SiO2. The perfect crystal's energy, from which a segregation energy counts, is corrected to a cell of 432 sites, by r²SCAN's change there, in every method. Too few measurements could be compared to pass or fail our segregation energies at interfaces. Against the only one, a loosely measured enthalpy at Al's interface with Al₂O₃, r²SCAN bound the guest too weakly, by 57% of the measured size."}, {"for": ["Mn in place of Ru", "Co in place of Ru"], "about": "r²SCAN relaxations, from a learned potential's search, with the other methods as single points on those structures, scaled to their own lattices. They're at 0 K, with one guest in a small periodic cell. A guest is kept to its named sort of site, in the bulk too, though it may prefer another. In our tests on 6 cases at interfaces, twice the area moved the lowest segregation energy by 0.04 eV on average (8% of the mean size, and at most 0.11 eV), and the change in the work of separation by 0.07 eV on average (8% of the mean size, and at most 0.18 eV). Harder searches on other potentials found a form over 0.05 eV lower, in the bulk or at the interface, in none of 20 random cases, and on the faces in 4 of 20. None of those tests had a compound wire or SiO2. Too few measurements could be compared to pass or fail our segregation energies at interfaces. Against the only one, a loosely measured enthalpy at Al's interface with Al₂O₃, r²SCAN bound the guest too weakly, by 57% of the measured size."}], "members": [{"member": "Mg in place of Ru", "r²SCAN": -0.01, "PBEsol": -0.12, "RPBE": -0.07}, {"member": "Al in place of Ru", "r²SCAN": 0.03, "PBEsol": -0.16, "RPBE": -0.08}, {"member": "Si in place of Ru", "r²SCAN": -0.32, "PBEsol": -0.49, "RPBE": -0.4}, {"member": "P in place of Ru", "note": "A form at the interface that relaxed about 0.1 eV lower isn't counted, since in it the guest or a host's atom moved to the other element's site.", "r²SCAN": -0.64, "PBEsol": -0.77, "RPBE": -0.67}, {"member": "S in place of Ru", "r²SCAN": -1.36, "PBEsol": -1.46, "RPBE": -1.36}, {"member": "Cl in place of Ru", "r²SCAN": -1.3, "PBEsol": -1.47, "RPBE": -1.31}, {"member": "Ti in place of Ru", "r²SCAN": 0.04, "PBEsol": -0.05, "RPBE": -0.01}, {"member": "Mn in place of Ru", "r²SCAN": 0.11, "PBEsol": 0.04, "RPBE": 0.06}, {"member": "Co in place of Ru", "r²SCAN": -0.08, "PBEsol": -0.09, "RPBE": -0.07}, {"member": "Ni in place of Ru", "r²SCAN": -0.02, "PBEsol": -0.04, "RPBE": -0.02}, {"member": "Cu in place of Ru", "r²SCAN": 0.05, "PBEsol": -0.01, "RPBE": 0.01}, {"member": "Ta in place of Ru", "r²SCAN": 0.16, "PBEsol": 0.05, "RPBE": 0.09}, {"member": "W in place of Ru", "r²SCAN": 0.04, "PBEsol": -0.02, "RPBE": -0.01}], "agreement": {"margin": 0.05, "PBEsol against r²SCAN": {"on_each_member's_sign": {"agree": 5, "disagree": 0, "too_close_to_tell": 8}, "on_each_pair's_order": {"agree": 57, "disagree": 1, "too_close_to_tell": 20}, "mean_difference": -0.0992, "mean_absolute_difference_as_percent_of_the_mean_size": 31.0, "mean_absolute_difference_in_changes_between_members_as_percent_of_their_mean_size": 12.7}, "RPBE against r²SCAN": {"on_each_member's_sign": {"agree": 7, "disagree": 0, "too_close_to_tell": 6}, "on_each_pair's_order": {"agree": 58, "disagree": 0, "too_close_to_tell": 20}, "mean_difference": -0.0415, "mean_absolute_difference_as_percent_of_the_mean_size": 13.5, "mean_absolute_difference_in_changes_between_members_as_percent_of_their_mean_size": 7.9}}}, {"quantity": "change in the ideal work of separation, in eV for each guest, when the interface is parted into two free faces, with the guest on the face of the wire", "methods_and_checks": [{"for": ["Mg in place of Ru", "Al in place of Ru", "Si in place of Ru", "P in place of Ru", "S in place of Ru", "Cl in place of Ru", "Ti in place of Ru", "Cu in place of Ru", "Ta in place of Ru", "W in place of Ru"], "about": "r²SCAN relaxations, from a learned potential's search, with the other methods as single points on those structures, scaled to their own lattices. They're at 0 K, with one guest in a small periodic cell. A guest is kept to its named sort of site, in the bulk too, though it may prefer another. In our tests on 6 cases at interfaces, twice the area moved the lowest segregation energy by 0.04 eV on average (8% of the mean size, and at most 0.11 eV), and the change in the work of separation by 0.07 eV on average (8% of the mean size, and at most 0.18 eV). Harder searches on other potentials found a form over 0.05 eV lower, in the bulk or at the interface, in none of 20 random cases, and on the faces in 4 of 20. None of those tests had a compound wire or SiO2. This sort missed its lab check, of the sign of a guest's effect on adhesion. With the guest in the lowest form that counted on either face, r²SCAN (in some cases r²SCAN+rVV10) had the right sign in 12 of 13 cases where it lowers a measured adhesion, and in 6 of 11 where it raises one (3 of 11 before we found values on oxides' faces unsound, and stopped counting them). With the guest kept on the wire's face those were 9 of 13 and 9 of 11. Most of the measurements are loose, and a bare face can be far more reactive than a real one."}, {"for": ["Mn in place of Ru", "Co in place of Ru"], "about": "r²SCAN relaxations, from a learned potential's search, with the other methods as single points on those structures, scaled to their own lattices. They're at 0 K, with one guest in a small periodic cell. A guest is kept to its named sort of site, in the bulk too, though it may prefer another. In our tests on 6 cases at interfaces, twice the area moved the lowest segregation energy by 0.04 eV on average (8% of the mean size, and at most 0.11 eV), and the change in the work of separation by 0.07 eV on average (8% of the mean size, and at most 0.18 eV). Harder searches on other potentials found a form over 0.05 eV lower, in the bulk or at the interface, in none of 20 random cases, and on the faces in 4 of 20. None of those tests had a compound wire or SiO2. This sort missed its lab check, of the sign of a guest's effect on adhesion. With the guest in the lowest form that counted on either face, r²SCAN (in some cases r²SCAN+rVV10) had the right sign in 12 of 13 cases where it lowers a measured adhesion, and in 6 of 11 where it raises one (3 of 11 before we found values on oxides' faces unsound, and stopped counting them). With the guest kept on the wire's face those were 9 of 13 and 9 of 11. Most of the measurements are loose, and a bare face can be far more reactive than a real one."}], "members": [{"member": "Mg in place of Ru", "note": "In r²SCAN, PBEsol and RPBE, on the faces, the cell without the guest is magnetic, and the guest can change its moments. The clean RuAl parts more easily within itself, so this isn't where the joint would break, and its own atoms may also gain by staying on the other face.", "r²SCAN": -1.52, "PBEsol": -1.57, "RPBE": -1.37}, {"member": "Al in place of Ru", "note": "In r²SCAN, PBEsol and RPBE, on the faces, the cell without the guest is magnetic, and the guest can change its moments. The clean RuAl parts more easily within itself, so this isn't where the joint would break, and its own atoms may also gain by staying on the other face.", "r²SCAN": -1.02, "PBEsol": -0.98, "RPBE": -0.87}, {"member": "Si in place of Ru", "note": "In r²SCAN, PBEsol and RPBE, on the faces, the cell without the guest is magnetic, and the guest can change its moments. The clean RuAl parts more easily within itself, so this isn't where the joint would break, and its own atoms may also gain by staying on the other face.", "r²SCAN": -1.1, "PBEsol": -1.01, "RPBE": -0.95}, {"member": "P in place of Ru", "note": "A form at the interface that relaxed about 0.1 eV lower isn't counted, since in it the guest or a host's atom moved to the other element's site. In r²SCAN, PBEsol and RPBE, on the faces, the cell without the guest is magnetic, and the guest can change its moments. The clean RuAl parts more easily within itself, so this isn't where the joint would break, and its own atoms may also gain by staying on the other face.", "r²SCAN": -1.35, "PBEsol": -1.22, "RPBE": -1.16}, {"member": "S in place of Ru", "note": "In r²SCAN, PBEsol and RPBE, on the faces, the cell without the guest is magnetic, and the guest can change its moments. The clean RuAl parts more easily within itself, so this isn't where the joint would break, and its own atoms may also gain by staying on the other face.", "r²SCAN": -1.48, "PBEsol": -1.2, "RPBE": -1.37}, {"member": "Cl in place of Ru", "note": "In r²SCAN, PBEsol and RPBE, on the faces, the cell without the guest is magnetic, and the guest can change its moments. The clean RuAl parts more easily within itself, so this isn't where the joint would break, and its own atoms may also gain by staying on the other face.", "r²SCAN": -3.4, "PBEsol": -2.95, "RPBE": -3.22}, {"member": "Ti in place of Ru", "note": "In r²SCAN, PBEsol and RPBE, on the faces, the cell without the guest is magnetic, and the guest can change its moments. The clean RuAl parts more easily within itself, so this isn't where the joint would break, and its own atoms may also gain by staying on the other face.", "r²SCAN": -0.94, "PBEsol": -0.91, "RPBE": -0.83}, {"member": "Mn in place of Ru", "r²SCAN": -0.66, "PBEsol": -0.41, "RPBE": -0.46}, {"member": "Co in place of Ru", "r²SCAN": -0.21, "PBEsol": 0.08, "RPBE": 0.05}, {"member": "Cu in place of Ru", "note": "In r²SCAN, PBEsol and RPBE, on the faces, the cell without the guest is magnetic, and the guest can change its moments. The clean RuAl parts more easily within itself, so this isn't where the joint would break, and its own atoms may also gain by staying on the other face.", "r²SCAN": -0.57, "PBEsol": -0.62, "RPBE": -0.57}, {"member": "Ta in place of Ru", "note": "In r²SCAN, PBEsol and RPBE, on the faces, the cell without the guest is magnetic, and the guest can change its moments. The clean RuAl parts more easily within itself, so this isn't where the joint would break, and its own atoms may also gain by staying on the other face.", "r²SCAN": -1.13, "PBEsol": -1.07, "RPBE": -1.0}, {"member": "W in place of Ru", "note": "In r²SCAN, PBEsol and RPBE, on the faces, the cell without the guest is magnetic, and the guest can change its moments. The clean RuAl parts more easily within itself, so this isn't where the joint would break, and its own atoms may also gain by staying on the other face.", "r²SCAN": -1.06, "PBEsol": -1.03, "RPBE": -0.95}], "agreement": {"margin": 0.05, "PBEsol against r²SCAN": {"on_each_member's_sign": {"agree": 11, "disagree": 1}, "on_each_pair's_order": {"agree": 58, "disagree": 1, "too_close_to_tell": 7}, "mean_difference": 0.129, "mean_absolute_difference_as_percent_of_the_mean_size": 12.1, "mean_absolute_difference_in_changes_between_members_as_percent_of_their_mean_size": 22.6}, "RPBE against r²SCAN": {"on_each_member's_sign": {"agree": 11, "disagree": 0, "too_close_to_tell": 1}, "on_each_pair's_order": {"agree": 59, "disagree": 1, "too_close_to_tell": 6}, "mean_difference": 0.145, "mean_absolute_difference_as_percent_of_the_mean_size": 12.0, "mean_absolute_difference_in_changes_between_members_as_percent_of_their_mean_size": 9.0}}}, {"quantity": "change in the ideal work of separation, in eV for each guest, when the interface is parted into two free faces, with the guest on the face of the other material", "methods_and_checks": ["r²SCAN relaxations, from a learned potential's search, with the other methods as single points on those structures, scaled to their own lattices. They're at 0 K, with one guest in a small periodic cell. A guest is kept to its named sort of site, in the bulk too, though it may prefer another. In our tests on 6 cases at interfaces, twice the area moved the lowest segregation energy by 0.04 eV on average (8% of the mean size, and at most 0.11 eV), and the change in the work of separation by 0.07 eV on average (8% of the mean size, and at most 0.18 eV). Harder searches on other potentials found a form over 0.05 eV lower, in the bulk or at the interface, in none of 20 random cases, and on the faces in 4 of 20. None of those tests had a compound wire or SiO2. This sort missed its lab check, of the sign of a guest's effect on adhesion. With the guest in the lowest form that counted on either face, r²SCAN (in some cases r²SCAN+rVV10) had the right sign in 12 of 13 cases where it lowers a measured adhesion, and in 6 of 11 where it raises one (3 of 11 before we found values on oxides' faces unsound, and stopped counting them). With the guest kept on the wire's face those were 9 of 13 and 9 of 11. Most of the measurements are loose, and a bare face can be far more reactive than a real one."], "members": [{"member": "Al in place of Ru", "note": "In r²SCAN, PBEsol and RPBE, on the faces, the cell without the guest is magnetic, and the guest can change its moments. The clean RuAl parts more easily within itself, so this isn't where the joint would break, and its own atoms may also gain by staying on the other face.", "r²SCAN": 0.73, "PBEsol": 0.65, "RPBE": 0.64}, {"member": "Si in place of Ru", "note": "In r²SCAN, PBEsol and RPBE, on the faces, the cell without the guest is magnetic, and the guest can change its moments. The clean RuAl parts more easily within itself, so this isn't where the joint would break, and its own atoms may also gain by staying on the other face.", "r²SCAN": 0.03, "PBEsol": 0.11, "RPBE": -0.07}, {"member": "P in place of Ru", "note": "A form at the interface that relaxed about 0.1 eV lower isn't counted, since in it the guest or a host's atom moved to the other element's site. In r²SCAN, PBEsol and RPBE, on the faces, the cell without the guest is magnetic, and the guest can change its moments. The clean RuAl parts more easily within itself, so this isn't where the joint would break, and its own atoms may also gain by staying on the other face.", "r²SCAN": -1.94, "PBEsol": -1.64, "RPBE": -1.89}, {"member": "S in place of Ru", "note": "In r²SCAN, PBEsol and RPBE, on the faces, the cell without the guest is magnetic, and the guest can change its moments. The clean RuAl parts more easily within itself, so this isn't where the joint would break, and its own atoms may also gain by staying on the other face.", "r²SCAN": -3.4, "PBEsol": -2.96, "RPBE": -3.17}, {"member": "Cl in place of Ru", "note": "In r²SCAN, PBEsol and RPBE, on the faces, the cell without the guest is magnetic, and the guest can change its moments. The clean RuAl parts more easily within itself, so this isn't where the joint would break, and its own atoms may also gain by staying on the other face.", "r²SCAN": -4.69, "PBEsol": -4.32, "RPBE": -4.46}], "agreement": {"margin": 0.05, "all methods": {"on_each_member's_sign": {"agree": 4, "disagree": 1}, "on_each_pair's_order": {"agree": 10, "disagree": 0}}, "PBEsol against r²SCAN": {"on_each_member's_sign": {"agree": 4, "disagree": 0, "too_close_to_tell": 1}, "on_each_pair's_order": {"agree": 10, "disagree": 0}, "mean_difference": 0.222, "mean_absolute_difference_as_percent_of_the_mean_size": 11.8, "mean_absolute_difference_in_changes_between_members_as_percent_of_their_mean_size": 9.3}, "RPBE against r²SCAN": {"on_each_member's_sign": {"agree": 4, "disagree": 0, "too_close_to_tell": 1}, "on_each_pair's_order": {"agree": 10, "disagree": 0}, "mean_difference": 0.064, "mean_absolute_difference_as_percent_of_the_mean_size": 6.5, "mean_absolute_difference_in_changes_between_members_as_percent_of_their_mean_size": 6.9}}}]}